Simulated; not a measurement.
{"formula": "Ca2Cu3Si", "space_group": "R-3m", "property": "plasma frequency and Fermi velocity", "method": {"name": "r²SCAN", "program": "The DFT code and BoltzTraP2 26.3.1", "known_error": "In our tests on 28 metals, its plasma frequencies missed the measured ones by 13% in the median and were mostly too high, most of all in the magnets Fe and FeSn, at 1.7 and 2.6 times the measured."}, "notes": ["BoltzTraP2 interpolated the bands from 580 irreducible k-points. The sums over the Fermi surface are at 300 K, without spin–orbit coupling. The plasma frequency is Drude's, unscreened. All electrons are taken to have one mean free path λ, which isn't calculated. Correlations that make electrons heavier are left out."], "caution": "The crystal's structure or ground state is in some doubt; see the notes after the results.", "values": {"plasma_frequency_eV": 4.94, "rms_fermi_velocity_1e5_m_per_s": 6.19, "resistivity_times_mean_free_path_1e-16_ohm_m2": 13.4, "lowest_plasma_frequency_eV": 4.39, "highest_plasma_frequency_eV": 5.88, "resistivity_times_mean_free_path_along_best_axis_1e-16_ohm_m2": 9.93, "resistivity_times_mean_free_path_along_worst_axis_1e-16_ohm_m2": 16.3}, "structure": {"cell": {"a": 5.307, "c": 12.523}, "sites": [["Ca", "6c", 0, 0, 0.3742], ["Cu", "9d", 0.5, 0, 0.5], ["Si", "3a", 0, 0, 0]], "relaxed_in": "r²SCAN", "starting_structure": "a calculated one from the Alexandria database"}, "ground_state": {"method": "r²SCAN", "program": "dft", "energy_above_hull_meV_per_atom": 94, "magnetic_order": "none"}, "notes_on_the_results": {"notes": ["The plasma frequency is 4.39 eV in the ab plane and 5.88 along c, with a root mean square of 4.94. On their own k-mesh, these sums have 0.41 states per eV and atom at the Fermi level.", "The resistivity times λ is 16.3 × 10⁻¹⁶ Ω m² in the ab plane and 9.93 along c, with a harmonic mean of 13.4.", "The remaining notes are on the crystal's structure and ground state.", "Another structure of this formula, one built by analogy with a form of Mg₂Cu₃Si, in space group P6_3/mmc, lies 54 meV per atom below the crystal."]}, "run_times": {"this_property": ["r²SCAN single point with band energies, 4 runs (6 atoms, 448 k-points): from 10 s (bands at 85 k-points) to 26 s (bands at 231 k-points) on 4 vCPUs (Intel Xeon), summing to 86 s.", "r²SCAN single point with band energies (6 atoms, 448 k-points, bands at 580 k-points): 8 s on 16 vCPUs (Intel Xeon).", "BoltzTraP2, band interpolation and Boltzmann transport, 3 runs (6 atoms, 4 bands): from 9 s (85 irreducible k-points) to 10 s (231 irreducible k-points) on 4 vCPUs (AMD EPYC), summing to 28 s.", "Together these used 9.7 vCPU-minutes."]}}